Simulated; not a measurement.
{"formula": "C15H14N2O", "space_group": "P2_1", "property": "orbital make-up of the electronic states", "method": {"name": "r²SCAN+rVV10, with Löwdin's projections of the states", "program": "our DFT code", "known_error": "In our tests on 61 crystals, our DFT code and VASP agreed within 0.05 eV on a centre and 1 point on a share nine times in ten, but another choice of orbitals often changes a share by 10 to 60% of itself, and typically moves a centre by 0.1 eV, or by 0.3 for an early metal's d and 0.7 for a metal's p."}, "notes": ["Our DFT code projects the states on free atoms' orbitals, made orthogonal by Löwdin's method, and our own script averages over energy, so counts and shares are approximate.", "A shell's centre is the mean energy of the middle 80% of its filled states, over all its element's atoms, and its marks are the means around their 10% and 90% points. Its count includes its share of the bonds, so a formally empty shell has one too.", "Energies are from the valence-band top, and states are counted down to −12 eV. A shell may have gaps between its marks, so its centre is a mean and needn't be a level. Weight in a distant band can pull a mark far out, and the centre too.", "The shares of the highest filled and the lowest empty state are means over any states that are degenerate with them. Those within 0.3 eV can differ, since a flatter band nearby can outweigh that state.", "The rest of the states lies in shells that aren't named, such as most elements' outer s, or in no orbital, as between the atoms.", "The remaining notes are on the crystal's structure and ground state.", "In a crystal of molecules, the gap in r²SCAN+rVV10 was typically 35 to 45% narrower than by G₀W₀ in our tests."], "caution": "Some of these results are doubtful; see the notes after them.", "values": {"filled_shells": {"C 2p": {"electrons_per_atom": 2.7, "centre_eV": -5.55, "lower_mark_eV": -9.8, "upper_mark_eV": -1.8}, "H 1s": {"electrons_per_atom": 0.6, "centre_eV": -6.39, "lower_mark_eV": -10.1, "upper_mark_eV": -3.9}, "O 2p": {"electrons_per_atom": 4.6, "centre_eV": -4.36, "lower_mark_eV": -8.0, "upper_mark_eV": -2.0}, "N 2p": {"electrons_per_atom": 3.5, "centre_eV": -6.21, "lower_mark_eV": -10.2, "upper_mark_eV": -1.0}}, "shares_within_0.3_eV_of_the_valence_band_top_percent": {"C 2p": 56, "N 2p": 35, "H 1s": 3, "O 2p": 3, "the rest": 3}, "shares_within_0.3_eV_of_the_conduction_band_bottom_percent": {"C 2p": 80, "O 2p": 8, "N 2p": 3, "H 1s": 2, "the rest": 8}, "shares_of_the_highest_filled_state_percent": {"C 2p": 56, "N 2p": 36, "H 1s": 3, "O 2p": 2, "the rest": 3}, "shares_of_the_lowest_empty_state_percent": {"C 2p": 81, "O 2p": 7, "N 2p": 2, "H 1s": 1, "the rest": 8}}, "structure": {"cell": {"a": 8.066, "b": 6.552, "c": 11.62, "beta": 107.85}, "sites": [["C", "2a", 0.0105, -0.0098, 0.391], ["C", "2a", -0.0007, 0.8352, 0.684], ["C", "2a", 0.094, 0.1578, 0.3603], ["C", "2a", 0.1668, 0.5, 0.6225], ["C", "2a", 0.1762, 0.844, 0.6977], ["C", "2a", 0.1747, 0.74, 0.0482], ["C", "2a", 0.1951, 0.5854, 0.9715], ["C", "2a", 0.2606, 0.6763, 0.6671], ["C", "2a", 0.2523, 0.72, 0.1722], ["C", "2a", 0.2888, 0.4085, 0.0157], ["C", "2a", 0.3106, 0.2441, 0.932], ["C", "2a", 0.345, 0.5438, 0.2178], ["C", "2a", 0.3613, 0.3846, 0.1413], ["C", "2a", 0.454, 0.6856, 0.6829], ["C", "2a", 0.4866, 0.8562, 0.6041], ["H", "2a", 0.0655, 0.466, 0.292], ["H", "2a", 0.0841, 0.8534, 0.4265], ["H", "2a", 0.0968, 0.8735, 0.0121], ["H", "2a", 0.1353, 0.6002, 0.8748], ["H", "2a", 0.2322, 0.1487, 0.3721], ["H", "2a", 0.2325, 0.3706, 0.5974], ["H", "2a", 0.2496, 0.9814, 0.7325], ["H", "2a", 0.244, 0.287, 0.8385], ["H", "2a", 0.2391, 0.8384, 0.2342], ["H", "2a", 0.2566, 0.0981, 0.9492], ["H", "2a", 0.4079, 0.6333, 0.4002], ["H", "2a", 0.4483, 0.2168, 0.941], ["H", "2a", 0.4633, 0.1013, 0.1346], ["H", "2a", 0.4895, 0.5448, 0.645], ["O", "2a", 0.4235, 0.8453, 0.4926], ["N", "2a", 0.4199, 0.5179, 0.3428], ["N", "2a", 0.4395, 0.2055, 0.1915]], "relaxed_in": "r²SCAN+rVV10", "starting_structure": "a measured one from the Crystallography Open Database"}, "ground_state": {"method": "r²SCAN+rVV10", "program": "our DFT code", "energy_above_hull_meV_per_atom": 152, "magnetic_order": "none"}, "notes_on_the_results": {"notes": ["What a shell has below the lowest energy that is counted, as in the 2s bands of N, O and F, is left out, so its count can be short. That limit may run through a band here, so the marks and centres of H 1s and N 2p may depend on it."]}, "run_times": {"this_property": ["Our DFT code, r²SCAN+rVV10 single point with density of states (64 atoms, 48 k-points, 360-point k-mesh for the density of states): 4.8 min on 16 vCPUs (Intel Xeon)."]}}